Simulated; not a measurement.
{"formula": "TiP", "space_group": "P6_3/mmc", "property": "electric field gradients and quadrupole couplings", "method": {"name": "r²SCAN", "program": "dft", "known_error": "In our tests on 74 crystals, 83 quadrupole couplings of various elements lay typically 10% from the measured ones, and within 25% four times in five, though small ones can be far off."}, "notes": ["The gradients are for atoms at rest. Vzz is the tensor's principal value of largest size. A coupling is the size of eQVzz/h, for the isotope's tabulated quadrupole moment Q (Stone, IAEA, INDC(NDS)-0833, 2021). A site's number counts its element's sites in the structure's order."], "caution": "Some of these results are doubtful; see the notes after them.", "values": {"sites": {"Ti": {"Vzz_1e21_V_per_m2": -1.79, "asymmetry": 0.0, "Vzz_axis": "along c", "isotope": "49Ti", "quadrupole_coupling_size_MHz": 10.7, "highest_NQR_line_MHz": 2.29}, "P1": {"Vzz_1e21_V_per_m2": 0.99, "asymmetry": 0.0}, "P2": {"Vzz_1e21_V_per_m2": -0.65, "asymmetry": 0.0}}}, "structure": {"cell": {"a": 3.498, "c": 11.677}, "sites": [["Ti", "4f", "1/3", "2/3", 0.6165], ["P", "2a", 0, 0, 0], ["P", "2c", "1/3", "2/3", 0.25]], "relaxed_in": "r²SCAN", "starting_structure": "a calculated one from the Materials Project"}, "ground_state": {"method": "r²SCAN", "program": "dft", "energy_above_hull_meV_per_atom": 0, "magnetic_order": "none"}, "notes_on_the_results": {"notes": ["At P1 and P2, a coarser mesh of k-points may change the gradient by up to a quarter, or by 0.04 × 10²¹ V/m² where it is small.", "The remaining notes are on the crystal's structure and ground state.", "Learned potentials relaxed some other structures of this formula and put them higher, and DFT didn't calculate them, so one may still be lower."]}, "run_times": {"this_property": ["r²SCAN single point with electric field gradients (8 atoms, 3,703 k-points): 8 s on 16 vCPUs (AMD EPYC).", "r²SCAN single point with electric field gradients (8 atoms, 1,944 k-points): 19 s on 4 vCPUs (Intel Xeon).", "Together these used 3.4 vCPU-minutes."]}}